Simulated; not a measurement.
{"formula": "ScAlSe3", "space_group": "Ama2", "property": "Seebeck coefficient against doping and temperature", "of": {"carriers": "electrons"}, "method": {"name": "Boltzmann equation at a constant relaxation time, on HSE06's bands with spin–orbit coupling, as our own script fitted them to its levels and r²SCAN's", "program": "The DFT code and BoltzTraP2 26.3.1", "known_error": "In our only tests with gaps over 1 eV in r²SCAN, on three oxides and TiCoSb, whose gaps reach 2.2 eV, it fell short of all 14 measured coefficients, typically by a third. Our checks add no k-points between the lines that a note describes, so a value can occasionally be off by several times what they show, above all where many bands cross near an edge, as in a supercell."}, "notes": ["Each mass is that of one parabolic band with as many electrons and the same conductivity or Seebeck coefficient.", "While one sign of carrier conducts, the coefficient depends on how the relaxation time changes with energy, and not on its length. The second set of values has scattering in proportion to the density of states, which in doped crystals missed measurements by more, nearly always falling short, and sometimes had the wrong sign.", "Doping only moves the Fermi level in the static crystal's bands, which is crude at 10²¹ per cm³. Phonon drag and polarons are left out, and whether the crystal can be so doped or so heated isn't calculated.", "The remaining notes are on the crystal's structure and ground state.", "The gap in r²SCAN+rVV10 is typically 20 to 30% too narrow, by our tests."], "caution": "Some of these results are doubtful; see the notes after them.", "structure": {"cell": {"a": 3.863, "b": 21.444, "c": 6.375}, "sites": [["Sc", "4b", 0.25, 0.1714, 0], ["Al", "4b", 0.25, 0.3751, 0.0724], ["Se", "4b", 0.25, 0.0747, 0.7225], ["Se", "4b", 0.25, 0.2754, 0.2504], ["Se", "4b", 0.25, 0.3865, 0.7064]], "relaxed_in": "r²SCAN+rVV10", "starting_structure": "a calculated one from the Alexandria database"}, "values": {"net_doping_per_cm3": [1e+18, 1e+19, 1e+20, 1e+21], "seebeck_coefficient_microvolt_per_K": {"300 K": [-552, -354, -161, -67], "600 K": [-643, -445, -253, -111], "900 K": [-706, -508, -313, -142]}, "seebeck_coefficient_with_scattering_by_density_of_states_microvolt_per_K": {"300 K": [-530, -333, -143, 3], "600 K": [-590, -392, -194, -29], "900 K": [-634, -436, -239, -65]}, "seebeck_coefficient_by_axis_microvolt_per_K": {"a": {"300 K": [-551, -353, -159, -52], "600 K": [-633, -435, -242, -98], "900 K": [-693, -495, -300, -131]}, "b": {"300 K": [null, null, null, null], "600 K": [null, null, null, null], "900 K": [null, null, null, null]}, "c": {"300 K": [-566, -369, -181, -112], "600 K": [-704, -506, -316, -150], "900 K": [-761, -562, -366, -171]}}, "conductivity_over_relaxation_time_1e18_per_ohm_m_s": {"300 K": [0.036, 0.36, 3.5, 28], "600 K": [0.032, 0.32, 3.2, 26], "900 K": [0.028, 0.28, 2.7, 23]}, "conductivity_over_relaxation_time_by_axis_1e18_per_ohm_m_s": {"a": {"300 K": [0.095, 0.94, 9.2, 64], "600 K": [0.082, 0.82, 8.0, 59], "900 K": [0.067, 0.67, 6.5, 52]}, "b": {"300 K": [null, null, null, null], "600 K": [null, null, null, null], "900 K": [null, null, null, null]}, "c": {"300 K": [0.012, 0.12, 1.2, 20], "600 K": [0.014, 0.14, 1.5, 20], "900 K": [0.016, 0.16, 1.7, 18]}}, "fermi_level_above_the_conduction_band_bottom_eV": {"300 K": [-0.1, -0.05, 0.03, 0.2], "600 K": [-0.26, -0.14, -0.01, 0.18], "900 K": [-0.45, -0.27, -0.09, 0.14]}, "conductivity_mass_in_electron_masses": {"300 K": [0.79, 0.79, 0.81, 1.0], "600 K": [0.87, 0.87, 0.89, 1.1], "900 K": [1.0, 1.0, 1.0, 1.2]}, "seebeck_mass_in_electron_masses": {"300 K": [1.6, 1.6, 1.5, 2.3], "600 K": [1.6, 1.6, 1.6, 2.0], "900 K": [1.7, 1.7, 1.8, 1.9]}, "highest_power_factor_over_relaxation_time_1e10_W_per_m_K2_s": {"300 K": 13, "600 K": 32, "900 K": 48}, "doping_at_that_power_factor_per_cm3": {"300 K": 1e+21, "600 K": 1e+21, "900 K": 8e+20}, "seebeck_coefficient_at_that_power_factor_microvolt_per_K": {"300 K": -67, "600 K": -113, "900 K": -155}, "with_a_coefficient_of_at_least_100_microvolt_per_K": {"highest_power_factor_over_relaxation_time_1e10_W_per_m_K2_s": {"300 K": 9.1}, "doping_at_that_power_factor_per_cm3": {"300 K": 1e+20}, "seebeck_coefficient_at_that_power_factor_microvolt_per_K": {"300 K": -164}}, "gap_of_these_bands_eV": 2.31}, "ground_state": {"method": "r²SCAN+rVV10", "program": "dft", "energy_above_hull_meV_per_atom": 25, "magnetic_order": "none"}, "notes_on_the_results": {"notes": ["The bands are r²SCAN's, corrected by a fit to HSE06's own levels at 38 k-points. Near the edges the fit misses a point that is left out of it by about 2 meV, on average.", "The bands have a gap of 2.31 eV, against a gap of 1.77 eV in r²SCAN with spin–orbit coupling.", "Within 0.3 eV of their bottom, the conduction bands have minima at Γ (one valley), at Γ (one valley, 0.13 eV higher) and at the zone-boundary point k = (0.5, 0.5, 0.5) (one valley, shared by 2 bands, 0.18 eV higher). Here k is in the reciprocal axes of the conventional cell. Valleys with a barrier of under 15 meV between them count as one. Where two bands cross, the interpolation can make the crossing look like a valley.", "The sums count the calculated bands' states within 1.2 eV of the band edges, with BoltzTraP2's limit on the Fermi function's argument (fd._FD_XMAX) set to 60. For the second set, our script finds the mean squared velocity at each energy in bins of 0.005 meV, on up to eight randomly shifted k-meshes.", "BoltzTraP2 interpolated the bands from 432 k-points that symmetry leaves distinct, and misses further points near the edges by about 1 meV. The crystal's lattice planes lie up to 10.7 Å apart, so each k-point near a band edge was put on a line of 16 across the zone, at right angles to those planes. As a check, the sums were repeated with lines of half as many, and with a Fourier series that is smoother from one line to the next, each time with other random shifts. That changes the given tables of Seebeck coefficients and conductivities by 3% or less, with a coefficient's size taken as at least 86 μV/K and at most 500. The values along an axis are null wherever it conducts under 2% as well as the best, since the fit's errors of a few meV can exceed the bands' own dispersion along it.", "The values without an axis are for grains of all orientations side by side. It can conduct under 5% as well along b as it does at best, so the coefficient there is of little use.", "The highest power factor is sought among the dopings of 10¹⁷ to 10²¹ per cm³ that give the coefficient the carriers' own sign, and leave the Fermi level within 0.5 eV of the gap. At 300 K it is still rising at one of those limits. At 300 K its coefficient is under 100 μV/K in size, so the carriers' own conduction of heat would leave a poor thermoelectric.", "The remaining notes are on the crystal's structure and ground state.", "The crystal lies 25 meV per atom above another structure of this formula, one built by analogy with a form of ScGaSe₃, in space group Pnma."]}, "run_times": {"this_property": ["r²SCAN single point, 2 runs (10 atoms): 8 s (36 k-points) and 24 s (144 k-points) on 4 vCPUs (AMD EPYC).", "r²SCAN single point with band energies, 2 runs (10 atoms, 36 k-points): 7 s (bands at 9 k-points) and 25 s (bands at 61 k-points) on 4 vCPUs (AMD EPYC).", "r²SCAN+SOC single point with band energies, 4 runs (10 atoms, 36 k-points): from 14 s (bands at 39 k-points) to 43 s (bands at 77 k-points) on 16 vCPUs, summing to 1.8 min.", "r²SCAN+SOC single point with band energies (10 atoms, 36 k-points, bands at 4 k-points): 43 s on 4 vCPUs (Intel Xeon).", "Gaussian-process model of a hybrid's correction to the bands, 3 runs: 1 to 2 s each on 4 vCPUs (AMD EPYC), summing to 4 s.", "HSE06+SOC single point with band energies, 2 runs (10 atoms, 18 k-points, light settings): 81 s (bands at 12 k-points) and 4.3 min (bands at 18 k-points) on 16 vCPUs.", "r²SCAN+SOC single point with band energies, 3 runs (10 atoms, 36 k-points): from 40 s (bands at 109 k-points) to 56 s (bands at 110 k-points) on 16 vCPUs (Intel Xeon), summing to 2.5 min.", "BoltzTraP2, band interpolation and Boltzmann transport, 3 runs (10 atoms, 22 bands): from 19 s to 29 s (both of those: 432 irreducible k-points) on 4 vCPUs (AMD EPYC), summing to 71 s.", "BoltzTraP2, band interpolation and search for valleys (10 atoms, 22 bands, 109 irreducible k-points): 3 s on 4 vCPUs (AMD EPYC).", "Together these used 2.9 vCPU-hours."]}}